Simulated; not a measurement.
{"formula": "Nb3Ni5Sb5", "space_group": "C2", "property": "orbital make-up of the electronic states", "method": {"name": "r²SCAN, with Löwdin's projections of the states", "program": "our DFT code", "known_error": "In our tests on 61 crystals, our DFT code and VASP agreed within 0.05 eV on a centre and 1 point on a share nine times in ten, but another choice of orbitals often changes a share by 10 to 60% of itself, and typically moves a centre by 0.1 eV, or by 0.3 for an early metal's d and 0.7 for a metal's p."}, "notes": ["Our DFT code projects the states on free atoms' orbitals, made orthogonal by Löwdin's method, and our own script averages over energy, so counts and shares are approximate.", "A shell's centre is the mean energy of the middle 80% of its filled states, over all its element's atoms, and its marks are the means around their 10% and 90% points. Its count includes its share of the bonds, so a formally empty shell has one too.", "Energies are from the valence-band top, and states are counted down to −12 eV, or −17 for Nb 4d, Sb 5s and Sb 5p. A shell may have gaps between its marks, so its centre is a mean and needn't be a level. Weight in a distant band can pull a mark far out, and the centre too.", "The shares of the highest filled and the lowest empty state are means over any states that are degenerate with them. Those within 0.3 eV can differ, since a flatter band nearby can outweigh that state.", "The rest of the states lies in shells that aren't named, such as most elements' outer s, or in no orbital, as between the atoms. Most metals' empty p shells aren't projected on, so their neighbours' counts and shares take in part of that weight.", "These states are calculated without spin–orbit coupling, which would split Sb 5p."], "caution": "The crystal's structure or ground state is in some doubt; see the notes after the results.", "values": {"filled_shells": {"Nb 4d": {"electrons_per_atom": 4.4, "centre_eV": -2.66, "lower_mark_eV": -5.9, "upper_mark_eV": -0.6}, "Ni 3d": {"electrons_per_atom": 8.8, "centre_eV": -2.32, "lower_mark_eV": -3.7, "upper_mark_eV": -1.0}, "Sb 5s": {"electrons_per_atom": 1.6, "centre_eV": -9.81, "lower_mark_eV": -10.7, "upper_mark_eV": -6.0}, "Sb 5p": {"electrons_per_atom": 3.6, "centre_eV": -3.23, "lower_mark_eV": -5.3, "upper_mark_eV": -0.8}}, "shares_within_0.3_eV_of_the_valence_band_top_percent": {"Ni 3d": 37, "Nb 4d": 29, "Sb 5p": 28, "Sb 5s": 1, "the rest": 6}, "shares_within_0.3_eV_of_the_conduction_band_bottom_percent": {"Nb 4d": 45, "Ni 3d": 37, "Sb 5p": 14, "Sb 5s": 1, "the rest": 3}, "shares_of_the_highest_filled_state_percent": {"Sb 5p": 35, "Ni 3d": 32, "Nb 4d": 26, "the rest": 7}, "shares_of_the_lowest_empty_state_percent": {"Ni 3d": 43, "Nb 4d": 41, "Sb 5p": 12, "Sb 5s": 1, "the rest": 3}}, "structure": {"cell": {"a": 13.039, "b": 5.946, "c": 9.236, "beta": 134.72}, "sites": [["Nb", "2a", 0, 0, 0], ["Nb", "4c", 0.1007, 0.5076, 0.7979], ["Ni", "2b", 0, 0.2898, 0.5], ["Ni", "4c", 0.0833, 0.7581, 0.2804], ["Ni", "4c", 0.1939, 0.2419, 0.0853], ["Sb", "2a", 0, 0.4993, 0], ["Sb", "4c", 0.0975, 0.008, 0.7755], ["Sb", "4c", 0.2077, 0.5118, 0.5928]], "relaxed_in": "r²SCAN", "starting_structure": "a calculated one from the Open Quantum Materials Database"}, "ground_state": {"method": "r²SCAN", "program": "our DFT code", "energy_above_hull_meV_per_atom": 0, "magnetic_order": "none"}, "notes_on_the_results": {"notes": ["The remaining notes are on the crystal's structure and ground state.", "Without spin–orbit coupling, a narrow gap in r²SCAN of a compound of Sb, Te, Hg or Tl can be too wide as well as too narrow."]}, "run_times": {"this_property": ["Our DFT code, r²SCAN single point with density of states (13 atoms, 6×6×6 k-mesh, 11×11×11 k-mesh for the density of states): 2.6 min on 16 vCPUs (AMD EPYC)."]}}